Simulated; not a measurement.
{"fragment": "AlH3(N(CH3)3)", "formula": "AlC3H12N", "covered_by": "F*, 12 in the cell, or 11.9 a nm²", "face": "RhAl(110)", "about": "Part of a network of reactions for the thermal atomic layer deposition of RhAl on itself. The slab was cut from the crystal at rev-vdW-DF2's lattice (a = 2.990 Å), and is 6.4 Å thick, with its lowest 50% of atoms held and Al and Rh outermost. In rev-vdW-DF2 it had the lowest surface energy of 8 endings of 5 low-index faces that aren't polar, each in its smallest cell, at chemical potentials midway between those of the film's equilibria with its two neighbouring solids. In rev-vdW-DF2's tests of this slab with Cl, CO and an adatom, a finer k-mesh than the energies' moved an energy of adsorption by up to 0.04 eV (2.3%), a wider cell (where the site was the same) by 0.009 eV (0.5%), and more held layers by 0.06 eV (3.7%), where the percentages are of those energies' mean size.", "method": "Plane-wave PAW DFT in our DFT code. rev-vdW-DF2 made the structures and vibrations, from starts that learned potentials proposed, and r²SCAN+rVV10, optB88-vdW and RPBE are single points on those structures. optB88-vdW is close kin to rev-vdW-DF2, so their agreement shows little. RPBE has no dispersion, so it binds large fragments too weakly, to the slab and to each other. A star marks what is adsorbed. Energies are electronic, with no zero-point energy unless they say so. PET-MAD ran with D3 dispersion. The slab is Al32Rh32, with its lowest 32 atoms held, in a cell of 1.01 nm² by 25 Å, with a dipole correction. Its k-mesh is 2×2 shifted for structures and 3×3 for energies, which are extrapolated from a Gaussian smearing of 0.2 eV. Each energy had a search for lower electronic states. rev-vdW-DF2's also tested for a magnet, and the other methods have spin only where it found one. In a bond or a structure the slab's atoms are marked (s) and the layer's (l), and z is from the slab's highest atom under the layer alone. Atoms count as bonded within 1.22 times the sum of their covalent radii plus 0.1 Å, and hollows of different stacking aren't told apart. Wavenumbers are with the slab held still, so by the reduced mass the stretch of a bond to one of its atoms is too low, by up to about half where that atom is much the lighter. The layer is held still too, so the stretch of a heavy atom's bond to one of its light atoms can be several times too low. The layer's copies are spectators, and whatever the equation names is added to them. Every structure has that same count, which stay whole on the slab but are arranged anew, and its energy is taken against the layer alone, as its own search arranged it, which needn't be the lowest way. What is added can squeeze the spectators into the rest of a small cell, which can cost more than on a wide face at this coverage. Only a metal atom that is added, bare or in a complex, may bond to spectators, and not if one of its ligands is their like. Any other bond to one counts as another species, and so as another step. Whether such a layer would form, or last at a process's temperature, isn't tested here.", "the_layer_alone_in_rev-vdW-DF2": {"copies_by_their_bonds": {"F to 2 Al": 6, "F to 1 Al and 1 Rh": 4, "F to 1 Al": 2}, "it_rebuilds_the_face": "It moves atoms of the slab by up to about 1.8 Å."}, "known_errors": ["Against 9 binding energies of H, O and small molecules on Ru, Rh and Ir, derived from measurements, the mean absolute error was 0.33 eV (29% of the mean size) in rev-vdW-DF2, 0.49 (43%) in r²SCAN+rVV10, 0.33 (29%) in optB88-vdW and 0.29 (25%) in RPBE. In rev-vdW-DF2, all of them were too strong. RPBE's error is mostly that of NH₃ and two alkanes, which it binds too weakly or not at all. In rev-vdW-DF2, 7 differences between them of over 0.2 eV (0.61 on average) were 25% off, and 100% had the right sign. So rev-vdW-DF2 missed our pass mark (0.2 eV and 25%, with differences under 50% off and 85% right in sign). Trends between faces are barely tested. No measured case had a halogen, a precursor or a large ligand, or was on Mo or a compound.", "In all 26 whole reactions that were checked against tabulated enthalpies (of metal halides, carbonyls and RuO₄), all four methods put the way from the gaseous precursor to the film too far uphill, by a mean 1.6 to 1.9 eV a molecule (47% to 57% of the mean size). Their spread doesn't show this error, and how it's shared among the steps is unknown.", "That check is of clean faces. Among spectators only two values were checked, water's binding among O on Ru and CO's barrier to burning among O on Rh (with 0.44 of a layer, against the measured 0.5), and the mean absolute error was 0.18 eV (20% of the mean size) in rev-vdW-DF2, 0.33 (37%) in r²SCAN+rVV10, 0.18 (21%) in optB88-vdW and 0.27 (30%) in RPBE. These are too few for a pass.", "A lower arrangement may exist. A fragment that is no step's reactant has seldom had such a start.", "Of 161 random states and tops on covered faces, a search twice as long from another seed found one lower by over 0.1 eV for 29 (18%), by 1.12 eV at most, and only a higher one for 25. It found one for 1 of the 2 that had none.", "In 14 random cases with no spin in the narrower cells, VASP's r²SCAN+rVV10 gave the saddles' heights over their two ends within 0.008 eV of this program's on average (1.0% of their mean size), and 0.04 eV at worst."], "search": "The learned potential PET-MAD relaxed 112 starts, and then 64 changes to the lowest. The starts brought the free molecule down onto the layer or into a hole in it, or took its poses from the clean face, so a lower form may lie behind a barrier. Some were set aside, as it broke up (21 starts); one of the slab's atoms left its site (20 starts); a spectator rose out of contact with the slab (3 starts). Another learned potential relaxed the lowest again. DFT relaxed 5 of the proposed structures.", "reaction": "AlH3(N(CH3)3)(g) → AlH3(N(CH3)3)*", "its_energy_eV": {"covered": {"rev-vdW-DF2": -4.22, "r²SCAN+rVV10": -4.89, "optB88-vdW": -4.18, "RPBE": -3.04, "range": "1.85 eV, 45% of their mean size (0.71 eV without RPBE)", "signs": "agree"}}, "in_rev-vdW-DF2": {"bonded": "Al to 2 Al and 2 Rh; H to 1 Al; H to 1 Rh (×2); Al to a spectator's F", "bonds_to_the_slab_Å": {"Al1–Rh(s)": [2.53, 2.6], "Al1–Al(s)": [2.7, 2.8], "H15–Al(s)": [1.69], "H16–Rh(s)": [1.66], "H17–Rh(s)": [1.66]}, "own_bonds_Å": {"Al1–N6": 1.99, "C2–N6": 1.5, "N6–C7": 1.5, "N6–C11": 1.5, "Al1–H15": 1.78, "Al1–H16": 1.87, "Al1–H17": 1.88}, "bader_charge_e": 0.84, "bader_charges_e": {"Al1": 2.32, "C2": 0.27, "N6": -1.15, "C7": 0.27, "C11": 0.25}, "work_function_eV": {"the_layer_alone": 6.78, "with_it": 4.98}, "wavenumbers_cm-1": "49 67 86 159 177 223 251 278 304 320 349 386 410 417 515 521 552 798 805 891 953 960 965 1038 1086 1094 1204 1215 1221 1232 1395 1401 1432 1434 1437 1441 1460 1463 1472 1506 1701 1717 2944 2947 2951 3024 3033 3035 3050 3062 3071", "to_the_nearest_spectators_Å": ["Al1–F(l) 1.87", "H12–F(l) 2.23", "H15–F(l) 2.42"], "structure_Å": "Al1 0.00 0.00 0.34; C2 -1.54 0.90 2.64; H3 -2.35 0.23 2.31; H4 -1.60 1.05 3.73; H5 -1.65 1.87 2.12; N6 -0.22 0.29 2.30; C7 0.87 1.21 2.74; H8 0.75 2.19 2.25; H9 1.85 0.78 2.48; H10 0.81 1.35 3.83; C11 -0.09 -1.02 3.02; H12 -0.90 -1.69 2.71; H13 -0.17 -0.83 4.10; H14 0.88 -1.47 2.79; H15 -1.51 0.91 0.08; H16 -0.97 -1.57 0.02; H17 1.03 1.51 -0.10; Al(s) -1.61 0.95 -1.61; Al(s) 1.84 -1.37 -1.27; Rh(s) 1.05 1.07 -1.70; Rh(s) -0.68 -1.57 -1.62; F(l) 1.56 -0.99 0.58; F(l) -2.62 -2.37 1.46; F(l) -3.57 -0.35 -0.09"}, "notes": ["So that value says nothing of the layer's effect, and isn't given."], "doubts": ["Some of these results are doubtful; see the notes after them."], "notes_on_the_results": {"doubts": ["AlH3(N(CH3)3)*, with the layer, moves an atom of the slab by about 2.37 Å, so it doesn't simply lie on the face as that was cut.", "In rev-vdW-DF2 3 of 5 starts of AlH3(N(CH3)3)* didn't stay as they were. The lowest of those moved an atom of the surface by 2.5 Å, 0.19 eV above the given state.", "On PET-MAD 31 of 112 starts of AlH3(N(CH3)3)* broke up, so it may split where it reaches the slab, as most of those starts put it in a ready hole in the layer. Its state is only the lowest that stayed whole."]}, "run_times": ["a search for a fragment's layers with the learned potential PET-MAD (84 atoms): 1,673 s on 16 vCPUs (AMD EPYC).", "anneals by molecular dynamics, and relaxations with a learned potential, and not DFT (76 atoms): 103 s on one shared H100.", "relaxations with a learned potential, and not DFT, 2 runs (76 to 93 atoms): 1 to 2 s each on one shared H100.", "rev-vdW-DF2 relaxation of a slab in our DFT code, 10 runs (76 to 93 atoms): 69 to 526 s each on 16 vCPUs (AMD EPYC, Intel Xeon).", "rev-vdW-DF2 single point on a slab in our DFT code, with a search for lower electronic states, 9 runs (76 to 93 atoms): 20 to 624 s each on 16 vCPUs (AMD EPYC, Intel Xeon).", "a search for a fragment's poses with the learned potential PET-MAD (81 atoms): 670 s on 16 vCPUs (AMD EPYC).", "a search for a fragment's poses among spectators with the learned potential PET-MAD (93 atoms): 2,037 s on 16 vCPUs (AMD EPYC).", "r²SCAN+rVV10 single point on a slab in our DFT code, with a search for lower electronic states, 5 runs (76 to 93 atoms): 99 to 251 s each on 16 vCPUs (AMD EPYC, Intel Xeon).", "optB88-vdW single point on a slab in our DFT code, with a search for lower electronic states, 5 runs (76 to 93 atoms): 30 to 136 s each on 16 vCPUs (AMD EPYC, Intel Xeon).", "RPBE single point on a slab in our DFT code, with a search for lower electronic states, 5 runs (76 to 93 atoms): 26 to 49 s each on 16 vCPUs (AMD EPYC, Intel Xeon).", "rev-vdW-DF2 force constants of an adsorbate by finite differences in our DFT code, 3 runs (93 atoms): 431 to 1,013 s each on 16 vCPUs (AMD EPYC, Intel Xeon).", "rev-vdW-DF2 relaxation with a molecule's height held in our DFT code, with the learned potential PET-MAD choosing the steps, 2 runs (93 atoms): 111 to 296 s each on 16 vCPUs (AMD EPYC, Intel Xeon)."]}